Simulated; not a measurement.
{"formula": "Mn3Fe5", "space_group": "Cmmm", "property": "magnetocrystalline anisotropy and orbital moments", "method": {"name": "r²SCAN with spin–orbit coupling, in the projected form, by second variation, summed by tetrahedra, without the spins' canting", "program": "dft", "known_error": "On 20 ferromagnetic metals in our tests, given their measured structures and orders, it had the measured easy direction for 16 and the anisotropy constant within a factor of two for 10, but another order can reverse its sign. r²SCAN has no unique form for spins that can tilt. On 60 random magnets with small cells, in the DFT code but with smearing, older PAW data and coarser k-meshes, the spin–orbit part in its multicollinear form, which we trust less, differed from the projected form's by a median of 21%, and had the other sign for 6."}, "notes": ["These values belong to the calculated collinear order, which may well not be the real one, and another order would have others.", "The anisotropy is for 0 K, and includes the dipolar energy. We haven't tested the orbital moments against measurements.", "The remaining notes are on the crystal's structure and ground state.", "r²SCAN puts the magnetic metals Cr, Fe and Co too low in energy beside many of their compounds, so one that has been made can seem unstable, most of all where that element is among its competing phases.", "r²SCAN can give a metal moments that are too large, or that the real one lacks, and can choose the wrong order.", "r²SCAN's large moments on Mn made several metals' volumes over 5% too large in our tests."], "caution": "Some of these results are doubtful; see the notes after them.", "structure": {"cell": {"a": 7.966, "b": 8.199, "c": 3.022}, "sites": [["Mn", "2a", 0, 0, 0], ["Mn", "4h", 0.2468, 0, 0.5], ["Fe", "2b", 0.5, 0, 0], ["Fe", "4e", 0.25, 0.25, 0], ["Fe", "4j", 0, 0.2588, 0.5]], "relaxed_in": "r²SCAN", "starting_structure": "a calculated one from the Alexandria database"}, "values": {"anisotropy_constant_MJ_per_m3": 0.013, "anisotropy_energy_meV_per_magnetic_atom": 0.001, "hard_axis": "a", "direction_is_clear_of_the_k_point_error": false, "spin_magnetisation_T": 1.88, "orbital_moments_μB": {"spins along b": {"Mn1": 0.01, "Mn2": 0.002, "Fe1": 0.043, "Fe2": 0.047, "Fe3": 0.051}, "spins along c": {"Mn1": 0.004, "Mn2": 0.005, "Fe1": 0.046, "Fe2": 0.046, "Fe3": 0.047}}}, "ground_state": {"method": "r²SCAN", "program": "dft", "energy_above_hull_meV_per_atom": 83, "magnetic_order": "ferrimagnetic"}, "notes_on_the_results": {"notes": ["In the calculated order, spins are opposed in all of the Mn1–Mn2 pairs at 2.48 Å and in none of the Fe1–Fe3 pairs at 2.49 Å. An element's sites are numbered as they come in the structure. The real crystal's pattern can be another.", "Spin–orbit coupling is added to the collinear state by second variation. In r²SCAN the spin moments within atomic spheres are Mn1 −3.42, Mn2 3.14, Fe1 2.89, Fe2 2.70, Fe3 2.76 μB. The magnetic atoms are taken to be those of Mn1, Mn2, Fe1, Fe2 and Fe3.", "The easiest direction comes out as b. Spins along c cost 0.0010 meV per magnetic atom more, and along a, the hardest, 0.0776. The barrier between the first two is K = 0.013 MJ/m³, to within about 0.016 from the k-points and how they are summed. K is too near its error, so which direction is easier isn't settled.", "In meV per magnetic atom, the energy along c less that along b is made of +0.0178 from spin–orbit coupling in second variation with smearing, +0.0015 from removing the smearing and −0.0182 from the dipolar fields between the atoms (without a sample's shape). Half the change in each element's spin–orbit energy is Mn −0.0292, Fe +0.0469. That splits what two elements cause together equally between them, and would add up to the first part if second order were exact.", "Orbital moments are means over a site's atoms, projected on orthogonalised (Löwdin) atomic orbitals, in second variation, and positive where parallel to the atom's spin.", "The anisotropy field 2|K|/M would be 0.0173 T and the hardness 0.07, but no field, magnetic hardness or energy product is given as a value, since K's sign isn't settled.", "The dipolar part is summed over the spin density of the run without spin–orbit coupling. It leaves out each atom's field on itself, taking an atom to be all the points that lie nearest to it. With touching spheres as the atoms, it would be −0.0167 meV per magnetic atom, in place of −0.0182.", "In its projected form, r²SCAN sees the spin density only along the direction that is being tested, so a tilt of the spins away from that direction has no exchange field. Symmetry lets the spins cant when they lie along some of these directions. The projected form leaves out the energy of that canting, which can exceed the whole anisotropy, and reverse its sign.", "The finest k-mesh has 3,456 points. The directions' energies are summed on it by tetrahedra, which have no smearing but converge more slowly with the k-mesh. The density, the spin and orbital moments and the elements' shares have a Gaussian smearing of 0.1 eV. The PAW data and the cutoff, of 561 eV, are the defaults of the DFT code.", "The remaining notes are on the crystal's structure and ground state.", "The crystal's relaxation moved far from the starting structure."]}, "run_times": {"this_property": ["r²SCAN single point (8 atoms, 432 k-points, spin-polarised): 28 s on 4 vCPUs (Intel Xeon).", "NumPy and SciPy, dipolar sum over the spin density: 4 s on 4 vCPUs (Intel Xeon).", "r²SCAN single point with force-theorem magnetic anisotropy, continued from the converged state (8 atoms, 432 k-points, 3,456-point k-mesh for the non-self-consistent bands, spin-polarised): 5.0 min on 4 vCPUs (Intel Xeon).", "Together these used 22 vCPU-minutes."]}}